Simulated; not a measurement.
{"title": "Selective deposition: binding and first reactions of triazole [1,2,4-triazole] on amorphous Si₃N₄ with 4.3 NH₂ and 4.3 NH per nm²", "notation": "A star marks what is bound to the surface.", "series": [{"series": "Selective deposition: triazole [1,2,4-triazole] on each surface", "what_changes": "the surface"}, {"series": "Selective deposition: each inhibitor on amorphous Si₃N₄ with 4.3 NH₂ and 4.3 NH per nm²", "what_changes": "the inhibitor"}], "method": {"slab": "The slab was cut from a glass that learned NEP potentials quenched from the melt, and that r²SCAN+rVV10 relaxed to zero stress. Its lower part is held, and the cut bonds there are capped with H. The learned PET-MAD-S 1.6 annealed both the glass and the slab's top, and r²SCAN+rVV10 then chose among several forms. For this record DFT relaxed all but the 39 held atoms of the slab's 105 (Si₃₁N₄₆H₂₈), in a periodic cell of 10.73 by 10.87 Å at 87° (1.16 nm²) that is 27.5 Å high.", "dft": "Plane-wave PAW DFT, with a cutoff of 510 eV (around which the plane waves fade out), the Γ point alone, Gaussian smearing of 0.01 eV and a dipole correction. Each gas is one molecule in a box, at the same cutoff. Structures were converged on r²SCAN+rVV10's own forces, to 0.03 eV/Å unless a doubt says otherwise, by our optimiser, in which a learned potential only chooses the next point. Each energy is then a single point with a search for lower electronic states, magnetic ones included. The values in HSE06-D3(BJ), optB88-vdW, rev-vdW-DF2 and ωB97M-V are such single points on r²SCAN+rVV10's structures, and not those methods' own minima or saddles.", "search_for_poses": "Poses of the whole molecule were proposed by the learned potential PET-MAD-S 1.6.0 and another learned potential, from 240 starts and by brief heating. DFT relaxed 6 of the lowest. The bound state is the lowest that stayed whole, of those and of the reactions' own starts, and a lower one may exist.", "search_for_reactions": "The sorts of reaction were chosen by rule, from the molecule's groups and the face's sites. Each was searched with the potential PET-MAD (PET-MAD-S 1.6, learned from r²SCAN without spin), with D3(BJ) added, from many docked starts at a few sites of each kind and from the lowest poses, by climbing from half-made bonds and by driving them. A second search with a learned potential proposed further paths. DFT followed the likeliest paths of the likeliest sorts, going by their tops and by how firmly their products are held. A product is its own path's, and a lower one may lie at another site. A saddle has a negative curvature in DFT, and was followed down on both sides. No barrier was searched for between the gas, the bound state and a path's own start. A lower path, or another reaction altogether, may exist.", "warnings": "The optimiser's points go through the program's interface for dynamics, which can warn of a trajectory's energy whenever the search jumps to an unrelated structure. A real change of electronic state at a given structure shows against its single point, and is then listed as a doubt.", "states": "All of these are r²SCAN+rVV10's, unless a key names another method. An atom's number is its place in the cell, and a bonded neighbour is any atom within about 1.3 times the sum of the covalent radii, which at a saddle can be a mere contact. Energies count from the surface before the step, with any arriving gas far away. An imaginary wavenumber is from DFT's curvature along a direction that the optimiser's model gave, so its size is a lower limit. A slab's gap and edges are those of the whole thin slab at its k-points, surface states and underside included, so they aren't the material's own. Where a molecule has no bound empty level, its LUMO is a state of its box. The dipole is the whole cell's, and is positive where its positive end is on top. Lists of vibrations hold the other atoms still, and so can give a smaller imaginary one. Positions are those of the molecule and the atoms that hold it, with the vacuum along +z."}, "known_errors": ["This method's transition states missed our check against measurements: r²SCAN+rVV10 put 18 of 19, mostly of small molecules on silicon and metals, lower against the gas than experiments do, and was off by 0.38 eV on average (76% of their mean size, or 3.7 decades in a rate at 250 °C), and rev-vdW-DF2 by 0.30 eV (59%). A second check judged r²SCAN+rVV10's mean errors by pass marks that we fixed beforehand. Its measurements are mostly of small molecules, and its desorptions mostly of weakly bound ones, near 200 K. The 55 free-energy barriers to desorption from metals were 22% off, mostly too high, which passes, but is no better than guessing one value for all (rev-vdW-DF2 was 30% off, mostly too low, and misses). Without Au and Ag r²SCAN+rVV10's error is 32%, which would miss. The 31 on bare oxides and graphite were 18% off, which passes (rev-vdW-DF2 was 29% off, and misses). The 20 prefactors of desorption were 1.5 decades off, mostly too high, which only just passes, but is no better than guessing one value for all. The 16 free-energy barriers to a first reaction on metals were 26% off, mostly too low, which misses (rev-vdW-DF2 was 26% off, mostly too low, and misses). The 14 free-energy barriers to a layer's decomposition on metals were 51% off, mostly too high, which misses, and is no better than guessing one value for all (rev-vdW-DF2 was 50% off, and misses). The worst was four times too high, in a perfect layer that left its fragments no free site, and 3 more layers gave no value. The 10 chances that a precursor reacts at a collision were 4.2 decades off, too high in 8, which misses, and is no better than guessing one value for all (rev-vdW-DF2 was 4.0 decades off, too high in 8, and misses). About half of those references are our estimates from the dose that saturates a face, whereas the calculation is for its best site. The 12 chances that H₂ or CH₄ reacts at a collision with a metal were 1.6 decades off, too high in 12, which passes (rev-vdW-DF2 was 1.0 decades off, too high in 10, and passes). The 43 full layers' densities were 27% off, which misses. On metals the outcome was right for 42 of 43 molecules that react on heating, and 18 of 27 that leave whole, which misses. Another 5 of its slowest cases hadn't ended. No rate was checked for a precursor of Mo, Ru or Hf, on a native oxide, or for any precursor on a layer.", "In r²SCAN+rVV10, 39 bound states moved by 0.02 eV on average (1% of the binding), and by 0.2 eV at most. The tops of 34 fastest reactions moved by 0.11 eV (11% of the barrier): four were lower by 0.1 to 0.5 eV, and three were higher, the worst by 0.8 and 1.2 eV. Once a slower reaction's top fell by 0.5 eV, which made it the fastest. Both searches share their potentials and their rules for sites, so they can miss the same path.", "Outside the rates, energies are electronic ones, extrapolated to no smearing, with no zero-point, thermal or entropy terms and no spin–orbit coupling. They hold for this slab and coverage, and the slab's size wasn't varied for this case.", "The face is one ideal slab, without steps, defects or impurities other than any that its description names, and it carries one such molecule in each cell.", "These are calculated steps on ideal slabs, and no forecast of whether or where a film grows, even where the methods agree. A rule that we built on such steps called 22 of 50 published cases of selective deposition rightly (44%), where always saying “no selectivity” gets 25.", "The Si₃N₄ slab isn't in its lowest form. The values here count from the slab as it was prepared, unless they say otherwise."], "doubts": ["This is one patch of 1.2 nm² of one glass, whose sites differ from each other and from other patches'. Its top has tetrahedra that share an edge, which may be unusually reactive."], "binding": {"value": {"quantity": "adsorption energy, which is negative where it binds. With its sign turned it's the barrier to desorption, if none lies in the way of adsorption", "eV": {"r²SCAN+rVV10": -1.09, "HSE06-D3(BJ)": -1.12, "optB88-vdW": -1.14, "rev-vdW-DF2": -1.03, "ωB97M-V": -1.11}, "agreement": "The slab's 5 methods with dispersion agree on the sign, and span 0.11 eV, or 10% of r²SCAN+rVV10's value."}, "relaxed_poses_above_the_lowest_in_r²SCAN+rVV10_eV": "0.00, 0.11, 0.14, 0.17, 0.24, 0.41. These are the relaxations' own energies, before any search for a lower magnetic state.", "held_by": "1 hydrogen bond between its H and the face's N and 2 hydrogen bonds between its N and the face's H", "shortest_distances_Å": {"its H to the face's N": 1.88, "its N to the face's H": 2.15}, "its_most_stretched_bond": "N–H, by 3%", "states": {"the surface alone": {"bonded_neighbours_Å": {"H92": "N91 1.01", "N103": "H105 1.01, H104 1.01, Si71 1.73"}, "bader_charges_e": {"H92": 0.37, "N103": -1.53}, "gap_eV": {"r²SCAN+rVV10": 3.77, "HSE06-D3(BJ)": 4.4}, "band_edges_from_the_vacuum_eV": {"r²SCAN+rVV10": {"highest_filled": -4.53, "lowest_empty": -0.76}, "HSE06-D3(BJ)": {"highest_filled": -5.15, "lowest_empty": -0.75}}, "dipole_e_Å": 0.48}, "the free molecule": {"bonded_neighbours_Å": {"N107": "C108 1.32, C106 1.36", "N110": "C106 1.32, N109 1.35", "H113": "N109 1.01"}, "bader_charges_e": {"N107": -1.18, "N110": -0.7, "H113": 0.45}, "homo_lumo_gap_eV": {"r²SCAN+rVV10": 6.06, "HSE06-D3(BJ)": 6.96}}, "the bound molecule": {"bonded_neighbours_Å": {"H92": "N91 1.02", "N103": "H105 1.01, H104 1.01, Si71 1.74", "N107": "C108 1.33, C106 1.36", "N110": "C106 1.32, N109 1.35", "H113": "N109 1.04"}, "bader_charges_e": {"H92": 0.42, "N103": -1.54, "N107": -1.23, "N110": -0.74, "H113": 0.53, "sum over the atoms from the gas": -0.04}, "gap_eV": {"r²SCAN+rVV10": 3.89, "HSE06-D3(BJ)": 4.59}, "dipole_e_Å": 0.23}}, "vibrations": {"method": "r²SCAN+rVV10, harmonic, with imaginary wavenumbers written as negative", "moving_atoms": "C2H6N4", "zero_point_energy_less_the_reactants_eV": 0.04, "wavenumbers_per_cm": [3589, 3502, 3332, 3289, 3241, 3038, 1564, 1551, 1502, 1378, 1300, 1273, 1203, 1185, 1181, 1081, 1001, 977, 974, 888, 881, 872, 795, 705, 686, 670, 639, 406, 254, 242, 137, 113, 106, 87, 75, 61]}, "positions_Å": "Si71 12.00 1.37 13.24; N91 9.08 3.24 13.91; H92 8.78 2.55 14.60; N103 11.55 1.55 14.91; H104 12.32 1.31 15.51; H105 11.21 2.47 15.18; C106 7.17 0.38 16.28; N107 7.30 -0.95 16.03; C108 8.57 -1.05 15.67; N109 9.16 0.15 15.69; N110 8.27 1.09 16.08; H111 6.25 0.84 16.61; H112 9.09 -1.94 15.36; H113 10.11 0.46 15.38"}, "reactions": [{"sort": "condensation of its N–H with the face's N–H group", "equation": "NH₂* + triazole → C₂H₂N₃* + NH₃", "reacting_bonds": {"where_the_path's_search_began": "in place of an NH₂ bonded to one Si, with the molecule's hydrogen going straight to the NH₂", "bonds_to_form": ["H113–N103", "Si71–N109"], "bonds_to_break": ["N109–H113"], "bonds_free_to_break_or_stay": ["Si71–N103"]}, "outcome": "Two saddles were found on the path.", "doubts": ["Some of these results are doubtful; see the notes after them."], "values": [{"quantity": "barrier, from the bound molecule to the highest saddle", "eV": {"r²SCAN+rVV10": 1.41, "HSE06-D3(BJ)": 1.44, "optB88-vdW": 1.35, "rev-vdW-DF2": 1.33, "ωB97M-V": 1.42}, "agreement": "The slab's 5 methods with dispersion span 0.11 eV, or 8% of r²SCAN+rVV10's value."}, {"quantity": "energy of the highest saddle, from the reactants apart", "eV": {"r²SCAN+rVV10": 0.33, "HSE06-D3(BJ)": 0.32, "optB88-vdW": 0.21, "rev-vdW-DF2": 0.3, "ωB97M-V": 0.31}, "agreement": "The slab's 5 methods with dispersion agree on the sign, and span 0.12 eV, or 36% of r²SCAN+rVV10's value."}, {"quantity": "reaction energy with all the products on the surface, from the reactants apart", "eV": {"r²SCAN+rVV10": -0.76, "HSE06-D3(BJ)": -0.8, "optB88-vdW": -0.84, "rev-vdW-DF2": -0.73, "ωB97M-V": -0.81}, "agreement": "The slab's 5 methods with dispersion agree on the sign, and span 0.11 eV, or 14% of r²SCAN+rVV10's value."}, {"quantity": "reaction energy with the by-product in the gas, from the reactants apart", "eV": {"r²SCAN+rVV10": -0.29, "HSE06-D3(BJ)": -0.33, "optB88-vdW": -0.36, "rev-vdW-DF2": -0.3, "ωB97M-V": -0.33}, "agreement": "The slab's 5 methods with dispersion agree on the sign, and span 0.07 eV, or 24% of r²SCAN+rVV10's value."}, {"quantity": "desorption energy of the by-product, which includes the surface's relaxation afterwards, with no barrier searched for", "eV": {"r²SCAN+rVV10": 0.46, "HSE06-D3(BJ)": 0.46, "optB88-vdW": 0.48, "rev-vdW-DF2": 0.43, "ωB97M-V": 0.48}, "agreement": "The slab's 5 methods with dispersion agree on the sign, and span 0.05 eV, or 11% of r²SCAN+rVV10's value."}], "notes": ["Where two minima follow each other on the path, the saddle between them wasn't located. They can differ in conformation or in bonding."], "states": [{"state": "the path's start", "is": "a minimum", "energy_eV": -0.83, "lengths_Å": {"H113–N103": 1.8, "Si71–N109": 3.72, "N109–H113": 1.05, "Si71–N103": 1.74}, "bonded_neighbours_Å": {"Si71": "N66 1.74, N103 1.74, N70 1.78, N58 1.80", "N103": "H104 1.01, H105 1.01, Si71 1.74", "N109": "H113 1.05, C108 1.34, N110 1.35", "H113": "N109 1.05"}, "bader_charges_e": {"Si71": 3.17, "N103": -1.53, "N109": -0.89, "H113": 0.53, "sum over the atoms from the gas": -0.05}, "gap_eV": {"r²SCAN+rVV10": 3.89, "HSE06-D3(BJ)": 4.59}, "dipole_e_Å": 0.14}, {"state": "saddle 1", "is": "a saddle", "energy_eV": 0.24, "lengths_Å": {"H113–N103": 1.02, "Si71–N109": 2.48, "N109–H113": 2.15, "Si71–N103": 1.85}, "angles_deg": {"N109–H113–N103": 111, "Si71–N103–H113": 111, "H113–N109–Si71": 62, "N103–Si71–N109": 75}, "imaginary_wavenumber_per_cm": 100, "bonded_neighbours_Å": {"Si71": "N66 1.72, N70 1.75, N103 1.85, N58 1.88", "N103": "H113 1.02, H105 1.03, H104 1.05, Si71 1.85", "N109": "C108 1.34, N110 1.37", "H113": "N103 1.02"}, "bader_charges_e": {"Si71": 3.15, "N103": -1.42, "N109": -0.86, "H113": 0.46}, "gap_eV": {"r²SCAN+rVV10": 3.91, "HSE06-D3(BJ)": 4.67}, "dipole_e_Å": -0.14}, {"state": "intermediate 1", "is": "a minimum", "energy_eV": 0.07, "lengths_Å": {"H113–N103": 1.01, "Si71–N109": 1.95, "N109–H113": 2.42, "Si71–N103": 1.96}}, {"state": "saddle 2", "is": "a saddle", "energy_eV": 0.33, "lengths_Å": {"H113–N103": 1.01, "Si71–N109": 1.86, "N109–H113": 2.97, "Si71–N103": 2.67}, "angles_deg": {"N109–H113–N103": 71, "Si71–N103–H113": 126, "H113–N109–Si71": 85, "N103–Si71–N109": 74}, "imaginary_wavenumber_per_cm": 125, "bonded_neighbours_Å": {"Si71": "N66 1.75, N70 1.78, N58 1.84, N109 1.86", "N103": "H113 1.01, H104 1.02, H105 1.02", "N109": "C108 1.36, N110 1.38, Si71 1.86", "H113": "N103 1.01"}, "bader_charges_e": {"Si71": 3.13, "N103": -1.16, "N109": -1.1, "H113": 0.35}, "gap_eV": {"r²SCAN+rVV10": 3.88, "HSE06-D3(BJ)": 4.63}, "dipole_e_Å": -0.01}, {"state": "intermediate 2", "is": "a minimum", "energy_eV": -0.62, "lengths_Å": {"H113–N103": 1.01, "Si71–N109": 1.78, "N109–H113": 4.73, "Si71–N103": 5.58}}, {"state": "the path's end", "is": "a minimum", "energy_eV": -0.76, "lengths_Å": {"H113–N103": 1.02, "Si71–N109": 1.79, "N109–H113": 4.08, "Si71–N103": 5.82}, "bonded_neighbours_Å": {"Si71": "N66 1.72, N70 1.76, N58 1.78, N109 1.79", "N103": "H105 1.01, H104 1.02, H113 1.02", "N109": "C108 1.35, N110 1.37, Si71 1.79", "H113": "N103 1.02"}, "bader_charges_e": {"Si71": 3.18, "N103": -1.1, "N109": -1.16, "H113": 0.39}, "gap_eV": {"r²SCAN+rVV10": 3.93, "HSE06-D3(BJ)": 4.65}, "dipole_e_Å": 0.19}, {"state": "the surface after the step", "is": "a minimum", "lengths_Å": {"Si71–N109": 1.78}, "bonded_neighbours_Å": {"Si71": "N66 1.72, N70 1.76, N109 1.78, N58 1.78", "N109": "C108 1.35, N110 1.37, Si71 1.78"}, "bader_charges_e": {"Si71": 3.18, "N109": -1.16}, "gap_eV": {"r²SCAN+rVV10": 3.97, "HSE06-D3(BJ)": 4.75}, "band_edges_from_the_vacuum_eV": {"r²SCAN+rVV10": {"highest_filled": -5.36, "lowest_empty": -1.39}, "HSE06-D3(BJ)": {"highest_filled": -5.99, "lowest_empty": -1.24}}, "dipole_e_Å": -0.06}, {"state": "the leaving gas", "is": "a molecule of NH₃", "lengths_Å": {"H113–N103": 1.01}, "bonded_neighbours_Å": {"N103": "H113 1.01, H105 1.01, H104 1.01", "H113": "N103 1.01"}, "bader_charges_e": {"N103": -1.05, "H113": 0.35}, "homo_lumo_gap_eV": {"r²SCAN+rVV10": 6.23, "HSE06-D3(BJ)": 6.76}}], "vibrations_at_its_top": {"method": "r²SCAN+rVV10, harmonic, with imaginary wavenumbers written as negative", "moving_atoms": "C2H7N5Si", "zero_point_energy_less_the_reactants_eV": 0.04, "wavenumbers_per_cm": [3561, 3558, 3467, 3345, 3313, 3292, 3217, 1705, 1627, 1528, 1402, 1348, 1287, 1197, 1185, 1176, 1121, 1082, 1013, 995, 966, 891, 881, 751, 697, 690, 660, 633, 600, 557, 556, 516, 483, 458, 387, 324, 287, 264, 250, 204, 172, 121, 68, 55, -101]}, "positions_Å": {"saddle 2": "N58 -0.22 1.39 12.31; N66 2.18 2.68 12.54; N70 2.33 -0.08 13.34; Si71 1.31 1.38 13.34; N103 -0.66 0.35 14.82; H104 -1.45 0.47 14.19; H105 -0.46 -0.65 14.84; C106 3.04 2.58 16.57; N107 2.51 1.47 17.13; C108 1.69 1.06 16.18; N109 1.70 1.86 15.09; N110 2.62 2.85 15.35; H111 3.76 3.22 17.07; H112 1.12 0.15 16.24; H113 -0.94 0.67 15.75", "the surface after the step": "N58 -0.24 1.34 12.28; N66 2.21 2.70 12.60; N70 2.35 -0.03 13.30; Si71 1.29 1.38 13.18; C106 0.93 2.18 16.90; N107 -0.10 1.31 16.86; C108 -0.15 0.99 15.58; N109 0.80 1.65 14.87; N110 1.52 2.42 15.75; H111 1.26 2.66 17.81; H112 -0.82 0.29 15.11"}, "notes_on_the_results": {"doubts": ["Another proposed path, which might be lower, came to nothing in DFT. What stays took another site."]}}, {"sort": "scission of its N–H bond", "equation": "triazole → C₂H₂N₃* + H*, by N–H scission, opening one of the face's Si–N bonds", "reacting_bonds": {"where_the_path's_search_began": "with the molecule's H brought to an NH bonded to two Si, and its N to a Si atom bonded to four N and one Si, across the bond between those", "bonds_to_form": ["H113–N72", "N109–Si59"], "bonds_to_break": ["N109–H113", "N72–Si59"]}, "outcome": "Two saddles were found on the path. Another proposed path has a saddle 0.12 eV lower in r²SCAN+rVV10, but was passed over, as its product was poorer or its other stages higher or not found.", "doubts": ["Some of these results are doubtful; see the notes after them."], "values": [{"quantity": "barrier, from the bound molecule to the highest saddle", "eV": {"r²SCAN+rVV10": 0.87, "HSE06-D3(BJ)": 0.89, "optB88-vdW": 0.88, "rev-vdW-DF2": 0.85, "ωB97M-V": 0.92}, "agreement": "The slab's 5 methods with dispersion span 0.07 eV, or 8% of r²SCAN+rVV10's value."}, {"quantity": "energy of the highest saddle, from the reactants apart", "eV": {"r²SCAN+rVV10": -0.22, "HSE06-D3(BJ)": -0.23, "optB88-vdW": -0.25, "rev-vdW-DF2": -0.17, "ωB97M-V": -0.19}, "agreement": "The slab's 5 methods with dispersion agree on the sign, and span 0.08 eV, or 36% of r²SCAN+rVV10's value."}, {"quantity": "reaction energy with all the products on the surface, from the reactants apart", "eV": {"r²SCAN+rVV10": -0.95, "HSE06-D3(BJ)": -0.92, "optB88-vdW": -1.0, "rev-vdW-DF2": -0.85, "ωB97M-V": -0.96}, "agreement": "The slab's 5 methods with dispersion agree on the sign, and span 0.15 eV, or 16% of r²SCAN+rVV10's value."}], "notes": ["Where two minima follow each other on the path, the saddle between them wasn't located. They can differ in conformation or in bonding."], "states": [{"state": "saddle 2", "is": "a saddle", "energy_eV": -0.22, "lengths_Å": {"H113–N72": 1.02, "N109–Si59": 2.4, "N109–H113": 2.73, "N72–Si59": 1.9}, "angles_deg": {"N109–H113–N72": 71, "Si59–N72–H113": 114, "H113–N109–Si59": 58, "N72–Si59–N109": 73}, "imaginary_wavenumber_per_cm": 68, "bonded_neighbours_Å": {"Si59": "N55 1.72, N49 1.72, N50 1.78, N72 1.90", "N72": "H90 1.02, H113 1.02, Si69 1.83, Si59 1.90", "N109": "C108 1.34, N110 1.37", "H113": "N72 1.02"}, "bader_charges_e": {"Si59": 3.16, "N72": -1.65, "N109": -0.88, "H113": 0.42, "sum over the atoms from the gas": -0.4}, "gap_eV": {"r²SCAN+rVV10": 4.07, "HSE06-D3(BJ)": 4.8}, "dipole_e_Å": -0.06}, {"state": "the path's end", "is": "a minimum", "energy_eV": -0.95, "lengths_Å": {"H113–N72": 1.01, "N109–Si59": 1.83, "N109–H113": 2.81, "N72–Si59": 3.37}, "bonded_neighbours_Å": {"Si59": "N55 1.69, N50 1.69, N49 1.71, N109 1.83", "N72": "H90 1.01, H113 1.01, Si69 1.70", "N109": "C108 1.35, N110 1.36, Si59 1.83", "H113": "N72 1.01"}, "bader_charges_e": {"Si59": 3.21, "N72": -1.55, "N109": -1.12, "H113": 0.38, "sum over the atoms from the gas": -0.48}, "gap_eV": {"r²SCAN+rVV10": 3.97, "HSE06-D3(BJ)": 4.78}, "dipole_e_Å": 0.08}], "notes_on_the_results": {"doubts": ["Its top has no imaginary vibration among the atoms that were moved, so it's very flat, or needs more of the face to move."]}}], "rates": {"about": "Rates are by transition-state theory, from each named method's energies on r²SCAN+rVV10's structures, with a value for each temperature. The spread is the range of the methods' logarithms. rev-vdW-DF2 and optB88-vdW are close kin, so their agreement shows little. Gases are ideal, with their translation, rigid rotation, symmetry number and spin. Calculated vibrations are r²SCAN+rVV10's harmonic ones, of the whole molecule and of the surface's light atoms that it engages. A small imaginary one counts as real, and any under 50 cm⁻¹ is raised to that. Estimated vibrations come from a rule of ours, which turns a gas's rigid motions into soft vibrations and is fitted to calculated ones, so their prefactors are only typical ones. On 919 calculated states, most of them outside that fit, it misses the free energy's thermal part by 12% on average (about 13-fold in a rate at 280 °C), and by far more with bulky ligands, so it's shifted to match a like calculated state where there is one. Every site is taken to cover 0.2 nm², to match the calculated one, to ignore its neighbours and to trap each molecule that strikes it while it's empty. Desorption follows from that by detailed balance. “At once” marks a constant over kT/h, about 10¹³ s⁻¹, where this theory fails and no spread is given. A reaction's rate is how fast an unreacted site is converted for good, if that were its only reaction. A product can fall back until its by-product leaves, or until a further step uses it up, which is assumed to take a second. Only the time that a site spends unreacted is counted, so a rate can exceed that step's. The rate includes the wait for a molecule, so it can't exceed the collisions, and methods that all reach that limit may still differ on the barrier. Tunnelling, other conformers and a weakly bound molecule's free gliding are left out, so the spread isn't the whole error. These are single steps on an ideal face, and not rates of growth.", "celsius": [150, 250, 350, 450], "gas_pressure_Pa": 10, "log10_collisions_with_a_site_per_second": [4.5, 4.4, 4.4, 4.4], "the_whole_molecule": {"vibrations": "calculated", "entropy_of_adsorption_J_per_mol_K_at_250_C_and_1_bar": -171, "desorption": {"log10_prefactor_per_second_at_250_C": 17.2, "arrhenius_activation_energy_eV_at_250_C": {"r²SCAN+rVV10": 0.98, "rev-vdW-DF2": 0.92, "optB88-vdW": 1.03, "HSE06-D3(BJ)": 1.02, "ωB97M-V": 1.01}, "log10_rate_constant_per_second": {"r²SCAN+rVV10": [5.4, 7.7, 9.2, 10.3], "rev-vdW-DF2": [6.2, 8.3, 9.7, 10.7], "optB88-vdW": [4.8, 7.2, 8.8, 9.9], "HSE06-D3(BJ)": [5.0, 7.3, 8.9, 10.0], "ωB97M-V": [5.1, 7.5, 9.0, 10.1], "spread": [1.4, 1.1, 0.9, 0.8]}}, "log10_share_of_sites_taken_if_it_did_not_react": {"r²SCAN+rVV10": [-1.0, -3.3, -4.8, -5.9], "rev-vdW-DF2": [-1.7, -3.9, -5.3, -6.3], "optB88-vdW": [-0.5, -2.8, -4.4, -5.5], "HSE06-D3(BJ)": [-0.6, -2.9, -4.5, -5.6], "ωB97M-V": [-0.7, -3.0, -4.6, -5.7], "spread": [1.2, 1.1, 0.9, 0.8]}}, "reactions": [{"equation": "NH₂* + triazole → C₂H₂N₃* + NH₃", "vibrations": "calculated", "over_its_transition_state_from_the_bound_molecule": {"log10_prefactor_per_second_at_250_C": 12.4, "arrhenius_activation_energy_eV_at_250_C": {"r²SCAN+rVV10": 1.42, "rev-vdW-DF2": 1.34, "optB88-vdW": 1.36, "HSE06-D3(BJ)": 1.45, "ωB97M-V": 1.43}, "log10_rate_constant_per_second": {"r²SCAN+rVV10": [-4.6, -1.3, 0.9, 2.5], "rev-vdW-DF2": [-3.5, -0.5, 1.6, 3.1], "optB88-vdW": [-3.8, -0.7, 1.4, 2.9], "HSE06-D3(BJ)": [-4.9, -1.6, 0.6, 2.3], "ωB97M-V": [-4.6, -1.4, 0.8, 2.4], "spread": [1.4, 1.1, 1.0, 0.8]}}, "log10_reverse_rate_constant_per_second": {"r²SCAN+rVV10": [-2.0, 0.4, 2.1, 3.3], "rev-vdW-DF2": [-1.5, 0.9, 2.5, 3.6], "optB88-vdW": [-1.7, 0.7, 2.3, 3.5], "HSE06-D3(BJ)": [-2.4, 0.1, 1.8, 3.1], "ωB97M-V": [-2.4, 0.1, 1.8, 3.1], "spread": [0.9, 0.8, 0.7, 0.5]}, "desorption_of_its_by_product": {"log10_prefactor_per_second_at_250_C": 14.8, "arrhenius_activation_energy_eV_at_250_C": {"r²SCAN+rVV10": 0.34, "rev-vdW-DF2": 0.31, "optB88-vdW": 0.36, "HSE06-D3(BJ)": 0.34, "ωB97M-V": 0.36}, "log10_rate_constant_per_second": {"r²SCAN+rVV10": [10.7, 11.5, 12.0, 12.4], "rev-vdW-DF2": [11.1, 11.8, 12.3, 12.6], "optB88-vdW": [10.5, 11.3, 11.9, 12.3], "HSE06-D3(BJ)": [10.7, 11.5, 12.1, 12.4], "ωB97M-V": [10.6, 11.4, 11.9, 12.3], "spread": [0.6, 0.5, 0.4, 0.3]}}, "log10_chance_that_a_colliding_molecule_reacts_before_it_leaves": {"r²SCAN+rVV10": [-10.0, -9.0, -8.3, -7.8], "rev-vdW-DF2": [-9.7, -8.8, -8.1, -7.6], "optB88-vdW": [-8.6, -7.9, -7.4, -7.0], "HSE06-D3(BJ)": [-9.9, -8.9, -8.3, -7.7], "ωB97M-V": [-9.8, -8.8, -8.2, -7.7], "spread": [1.4, 1.1, 0.9, 0.8]}, "log10_rate_per_site_per_second_if_it_were_the_only_reaction": {"r²SCAN+rVV10": [-5.6, -4.6, -3.9, -3.4], "rev-vdW-DF2": [-5.2, -4.3, -3.7, -3.3], "optB88-vdW": [-4.3, -3.4, -3.0, -2.6], "HSE06-D3(BJ)": [-5.5, -4.5, -3.9, -3.4], "ωB97M-V": [-5.4, -4.4, -3.8, -3.3], "spread": [1.3, 1.2, 0.9, 0.8]}}, {"equation": "triazole → C₂H₂N₃* + H*, by N–H scission, opening one of the face's Si–N bonds", "note": "By r²SCAN+rVV10 at 150 °C its product mostly falls back, so its rate rests on the assumed further step, and would be higher if that is quicker.", "vibrations": "calculated and estimated", "over_its_transition_state_from_the_bound_molecule": {"log10_prefactor_per_second_at_250_C": 12.4, "arrhenius_activation_energy_eV_at_250_C": {"r²SCAN+rVV10": 0.88, "rev-vdW-DF2": 0.86, "optB88-vdW": 0.89, "HSE06-D3(BJ)": 0.9, "ωB97M-V": 0.93}, "log10_rate_constant_per_second": {"r²SCAN+rVV10": [1.9, 3.9, 5.3, 6.3], "rev-vdW-DF2": [2.1, 4.1, 5.4, 6.4], "optB88-vdW": [1.8, 3.8, 5.2, 6.2], "HSE06-D3(BJ)": [1.6, 3.7, 5.1, 6.1], "ωB97M-V": [1.3, 3.4, 4.9, 5.9], "spread": [0.8, 0.7, 0.5, 0.5]}}, "log10_reverse_rate_constant_per_second": {"r²SCAN+rVV10": [4.0, 5.7, 6.9, 7.8], "rev-vdW-DF2": [4.7, 6.3, 7.4, 8.2], "optB88-vdW": [3.8, 5.6, 6.9, 7.7], "HSE06-D3(BJ)": [4.4, 6.1, 7.3, 8.1], "ωB97M-V": [3.6, 5.4, 6.7, 7.6], "spread": [1.1, 0.9, 0.7, 0.6]}, "log10_rate_of_first_reaching_its_product_per_site_per_second": {"r²SCAN+rVV10": [1.0, 0.7, 0.5, 0.4], "rev-vdW-DF2": [0.4, 0.2, 0.1, 0.1], "optB88-vdW": [1.3, 1.0, 0.8, 0.6], "HSE06-D3(BJ)": [1.0, 0.8, 0.6, 0.5], "ωB97M-V": [0.6, 0.4, 0.3, 0.2], "spread": [0.9, 0.8, 0.7, 0.5]}, "log10_rate_per_site_per_second_if_it_were_the_only_reaction": {"r²SCAN+rVV10": [-3.0, -5.1, -6.5, -7.5], "rev-vdW-DF2": [-4.2, -6.0, -7.3, -8.2], "optB88-vdW": [-2.6, -4.6, -6.1, -7.1], "HSE06-D3(BJ)": [-3.4, -5.3, -6.7, -7.6], "ωB97M-V": [-3.0, -5.0, -6.4, -7.4], "spread": [1.6, 1.4, 1.2, 1.1]}}]}, "run_times": ["placing of the adsorbate's starts, by geometry alone: 3 s on 4 vCPUs (AMD EPYC).", "relaxations with a learned potential, and not DFT, 2 runs (113 atoms): 2 to 49 s each on one shared H100.", "anneals by molecular dynamics, and relaxations with a learned potential, and not DFT, 3 runs (109 to 113 atoms): 40 to 67 s each on one shared H100.", "search for poses with the learned potential PET-MAD-S 1.6.0 and D3 (113 atoms): 1,356 s on 16 vCPUs (AMD EPYC).", "r²SCAN+rVV10 relaxation, with the learned potential PET-MAD choosing the steps, 11 runs (105 to 113 atoms): 28 to 145 s each on 16 vCPUs (AMD EPYC, Intel Xeon).", "r²SCAN+rVV10 single point, with a search for lower electronic states, 18 runs (105 to 113 atoms): 36 to 358 s each on 16 vCPUs (AMD EPYC, Intel Xeon).", "r²SCAN+rVV10 relaxation of a molecule in the DFT code, with the learned potential PET-MAD choosing the steps, 2 runs (4 to 8 atoms): 30 to 155 s each on 8 vCPUs (AMD EPYC, Intel Xeon).", "r²SCAN+rVV10 single point of a molecule in the DFT code, with a search for lower electronic states, 2 runs (4 to 8 atoms): 32 to 96 s each on 8 vCPUs (AMD EPYC, Intel Xeon).", "search for the step's paths with the learned potential PET-MAD and D3(BJ), 2 runs (113 atoms): 6,704 to 8,406 s each on 16 vCPUs (Intel Xeon).", "first guesses at the step's saddles with the learned potential PET-MAD and D3(BJ), 2 runs (113 atoms): 341 to 367 s each on 16 vCPUs (Intel Xeon).", "searches for saddles and their ends with a learned potential, and not DFT, 6 runs (113 atoms): 31 to 459 s each on one shared H100.", "turning groups about their bonds, with no energies, 2 runs: 2 s each on 4 vCPUs (AMD EPYC, Intel Xeon).", "checks of the proposed structures with the learned potential PET-MAD and D3(BJ), 2 runs (113 atoms): 187 to 222 s each on 8 vCPUs (AMD EPYC, Intel Xeon).", "r²SCAN+rVV10 search for saddles and their ends in the DFT code, with the learned potential PET-MAD choosing the steps, 2 runs (113 atoms): 2,415 to 3,109 s each on 32 vCPUs (AMD EPYC, Intel Xeon).", "rev-vdW-DF2 single point of a molecule in the DFT code, with a search for lower electronic states, 2 runs (4 to 8 atoms): 26 to 84 s each on 8 vCPUs (Intel Xeon).", "optB88-vdW single point of a molecule in the DFT code, with a search for lower electronic states, 2 runs (4 to 8 atoms): 39 to 96 s each on 8 vCPUs (Intel Xeon).", "HSE06-D3(BJ) single point of a molecule in the DFT code, with a search for lower electronic states, 2 runs (4 to 8 atoms): 85 to 99 s each on 8 vCPUs (Intel Xeon).", "ωB97M-V single point of a molecule in the DFT code, with a search for lower electronic states, 2 runs (4 to 8 atoms): 25 to 253 s each on 8 vCPUs (AMD EPYC, Intel Xeon).", "rev-vdW-DF2 single point, with a search for lower electronic states, 2 runs (105 to 113 atoms): 24 to 42 s each on 16 vCPUs (AMD EPYC, Intel Xeon).", "optB88-vdW single point, with a search for lower electronic states, 2 runs (105 to 113 atoms): 23 to 86 s each on 16 vCPUs (AMD EPYC, Intel Xeon).", "HSE06-D3(BJ) single point, with a search for lower electronic states (105 atoms): 13 s on one H200.", "ωB97M-V single point, with a search for lower electronic states (105 atoms): 25 s on one H200.", "rev-vdW-DF2 single points on 4 structures in the DFT code, with a search for lower electronic states (113 atoms): 156 s on 16 vCPUs (Intel Xeon).", "optB88-vdW single points on 4 structures in the DFT code, with a search for lower electronic states (113 atoms): 123 s on 16 vCPUs (AMD EPYC).", "HSE06-D3(BJ) single points on 4 structures in the DFT code, with a search for lower electronic states (113 atoms): 536 s on 16 vCPUs (AMD EPYC).", "ωB97M-V single points on 4 structures in the DFT code, with a search for lower electronic states (113 atoms): 2,001 s on 16 vCPUs (Intel Xeon).", "r²SCAN+rVV10 search for saddles and their ends in the DFT code, with the learned potential PET-MAD choosing the steps (113 atoms): 1,039 s on 16 vCPUs (Intel Xeon).", "rev-vdW-DF2 single points on 5 structures in the DFT code, with a search for lower electronic states (113 atoms): 553 s on 16 vCPUs (Intel Xeon).", "optB88-vdW single points on 5 structures in the DFT code, with a search for lower electronic states (113 atoms): 158 s on 16 vCPUs (AMD EPYC).", "HSE06-D3(BJ) single points on 5 structures in the DFT code, with a search for lower electronic states (113 atoms): 906 s on 16 vCPUs (Intel Xeon).", "ωB97M-V single points on 5 structures in the DFT code, with a search for lower electronic states (113 atoms): 1,759 s on 16 vCPUs (AMD EPYC).", "r²SCAN+rVV10 force constants by finite differences in the DFT code, 14 runs (105 to 113 atoms): 205 to 930 s each on 16 vCPUs (AMD EPYC, Intel Xeon).", "r²SCAN+rVV10 force constants by finite differences in the DFT code, 2 runs (4 to 8 atoms): 219 to 228 s each on 8 vCPUs (AMD EPYC, Intel Xeon).", "HSE06-D3(BJ) single point, with a search for lower electronic states (113 atoms): 168 s on 16 vCPUs (Intel Xeon).", "ωB97M-V single point, with a search for lower electronic states (113 atoms): 1,149 s on 16 vCPUs (Intel Xeon)."]}